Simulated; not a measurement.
{"formula": "AgZn2InS4", "space_group": "I-42m", "property": "point defect", "of": {"defect": "Zn on In's site"}, "method": {"name": "HSE06 supercell at one k-point, with the atoms held where r²SCAN left them after a search in PBEsol, and corrected for its size", "program": "VASP 6.6.1, with our DFT code for the band gap and the permittivities, and pydefect 0.10.1 for the correction"}, "notes": ["Charges from +1 to −1 were calculated, in a supercell of 48 atoms whose images lie 10.5 Å apart. There, at one mean-value k-point, away from Γ, VASP relaxed nine defect structures with PBEsol, and then, with r²SCAN, the best at each charge that the defect held. A relaxation stops, often at its first step in the second functional, once it is predicted to gain under 4 meV more in the first or 8 meV in the second, and that gain is counted. One that runs out of steps may have up to 50 meV left. The size correction (after Kumagai and Oba) uses a static permittivity of 9.1 to 9.3 by axis.", "This Zn has no valence electron left to give once the defect's charge is −1, so at +1 the further holes are on the host's atoms. Only the nearest neighbours are listed, so longer bonds may be left out.", "The remaining notes are on the crystal's structure and ground state.", "r²SCAN puts Cu's and Ag's filled d levels too high, so such a compound's gap is typically 0.6 to 1.1 eV too narrow, and can close."], "caution": "Some of these results are doubtful; see the notes after them.", "values": {"host_band_gap_eV": 2.18, "stable_charges": null, "transition_levels": [{"charges": "+1/-1", "above_valence_band_eV": null, "below_conduction_band_eV": null}]}, "structure": {"cell": {"a": 5.588, "c": 11.236}, "sites": [["Ag", "2a", 0, 0, 0], ["Zn", "4d", 0, 0.5, 0.25], ["In", "2b", 0, 0, 0.5], ["S", "8i", 0.2455, 0.2455, 0.3637]], "relaxed_in": "r²SCAN", "starting_structure": "a calculated one, made by putting other elements into a structure from the Materials Project or the Crystallography Open Database and relaxing it with the learned potential PET-OMat"}, "ground_state": {"method": "r²SCAN", "program": "our DFT code", "energy_above_hull_meV_per_atom": 18, "magnetic_order": "none"}, "notes_on_the_results": {"notes": ["VASP then ran HSE06 on two of the defect's structures and on the perfect cell, with the atoms held. Those are the states that were stable in r²SCAN or might become so, and the hybrid hasn't tested any other charge. The valence-band top is the perfect cell's highest level, moved by r²SCAN's step from its k-point to the true top, and the gap of 2.2 eV is HSE06's by our DFT code.", "As the Fermi level rises through the gap, the defect's charge seems to go from +1 to −1. (+1/−1) isn't settled: at a charge of 0, the search for a trapped hole found only one that has at most a quarter of its orbital on any one atom, and whose depth this method can't give. Such a carrier can still be a small polaron that one atom shares with its neighbours. By r²SCAN or r²SCAN+rVV10, with the self-interaction taken out, most that we examined had over two thirds of their orbital on seven atoms. Whatever that state's energy, the charges +1 and −1 cross 0.30 eV above the valence-band top and 1.88 eV below the conduction-band bottom, so the acceptor level is at least that deep. The charge of +1 may not be stable at all, since the state at a charge of 0 may lie lower.", "Counting from the valence-band top, the study from r²SCAN's energies, in the same gap, has (+1/−1) unsettled at 0.16 eV.", "At a charge of −1, it has 4 S at 2.35 Å, where In had 4 S at 2.47 Å. At a charge of +1, it has 4 S at 2.22 to 2.49 Å, where In had 4 S at 2.47 Å, and lies 0.5 Å off the site, and 2 S atoms have moved 0.9 Å off their sites, and two S have formed a bond of 2.13 Å."], "on_the_method": {"known_error": "This sort of defect wasn't checked systematically, but donors' levels deeper than 0.1 eV were 0.3 eV from measured ones on average, and anion vacancies' 0.5 eV."}}, "run_times": {"this_property": ["Our DFT code, r²SCAN single point (8 atoms, 75 k-points): 9 s on 4 vCPUs (AMD EPYC).", "Our DFT code, HSE06 single point (8 atoms, 75 k-points): 25 s on 16 vCPUs (AMD EPYC).", "Our DFT code, r²SCAN single point with band energies (8 atoms, 147 k-points, bands at 4 k-points): 10 s on 4 vCPUs (AMD EPYC).", "Our DFT code, r²SCAN DFPT Γ-point phonons, permittivity and Born charges with their ground state (8 atoms, 5×5×5 k-mesh, 7×7×7 k-mesh for the density and further k-points of its own for the field's response): 28 s on 16 vCPUs (AMD EPYC).", "pydefect, finite-size charge corrections, 13 runs: 2 to 3 s each on 4 vCPUs, summing to 33 s.", "Its runs, timed or not, include those on the perfect crystal, and the semilocal search for the defect's structures."]}}